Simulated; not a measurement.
{"formula": "SrAgGe2", "space_group": "Pnma", "property": "relaxed structure and formation energy", "method": {"name": "r²SCAN", "program": "dft", "known_error": "On alloys and other crystals with few anions or none in our tests, it missed measured formation enthalpies by 0.05 eV per atom and volumes by 1.5% on average. Its competing phases and elements may have used any of our builds. Put on one zero, their energies agreed within 0.13 meV per atom in nine of ten, but about one magnetic run in fifty ended in another state."}, "notes": ["A learned potential took the relaxation's first steps, and DFT finished it. No distortion of lower symmetry was looked for, except any that an order of spins or orbitals brings, so the crystal may be unstable against one.", "The hull is built from a list of measured and predicted phases of these elements, in the same method. Most of those were relaxed by a learned potential and then loosely by DFT, which in a few left the potential's cell as it was.", "In our tests the cohesive energies of 22 transition metals missed by 0.4 eV per atom on average, and a compound carries its elements' errors in proportion.", "The states at the Fermi level are averaged over about 0.1 eV.", "A label such as Ge1 counts that element's sites, in the structure's order.", "The formation energy is relative to fcc Sr (ferromagnetic in r²SCAN, unlike the real metal; the moments lower that metal by about 8 meV per Sr atom), fcc Ag and diamond Ge.", "Our list of phases has no other structure of this formula, so none was compared."], "values": {"formation_energy_eV_per_atom": -0.431, "energy_above_hull_meV_per_atom": 20, "cohesive_energy_eV_per_atom": 3.54, "band_gap_eV": 0.0, "states_at_fermi_level_per_eV_per_atom": 0.26, "unenhanced_sommerfeld_coefficient_mJ_per_K2_per_mol_of_atoms": 0.61, "density_g_per_cm3": 6.13, "volume_Å3_per_atom": 23.07, "magnetic_order": "none", "dimensions_of_bonding": 3, "is_polar": false, "nearest_neighbours_Å": {"Ge–Ge": 2.5, "Ag–Ge": 2.68, "Sr–Ge": 3.24}, "neighbours": {"Sr": "9 Ge at 3.24 to 3.57 Å and 5 Ag (1 at 3.38, 2 at 3.60 and 2 at 3.69 Å)", "Ag": "5 Ge (1 at 2.68, 2 at 2.73 and 2 at 2.78 Å), 5 Sr (1 at 3.38, 2 at 3.60 and 2 at 3.69 Å) and 2 Ag at 3.39 Å", "Ge1": "2 Ge at 2.50 and 2.53 Å, 3 Ag (1 at 2.68 and 2 at 2.78 Å) and 4 Sr (2 at 3.24 and 2 at 3.47 Å)", "Ge2": "2 Ge at 2.50 and 2.53 Å, 2 Ag at 2.73 Å and 5 Sr (2 at 3.24, 1 at 3.26 and 2 at 3.57 Å)"}, "lowest_mixture_of_other_formulas": [{"formula": "Sr2AgGe3", "space_group": "Fmmm", "share_of_atoms": 0.5, "formation_energy_eV_per_atom": -0.6, "structure_is_from": "OQMD"}, {"formula": "SrAg2Ge2", "space_group": "I4/mmm", "share_of_atoms": 0.417, "formation_energy_eV_per_atom": -0.362, "structure_is_from": "the Materials Project"}, {"formula": "Ge", "share_of_atoms": 0.083}], "energy_above_that_mixture_meV_per_atom": 20}, "structure": {"cell": {"a": 7.185, "b": 4.485, "c": 11.454}, "sites": [["Sr", "4c", 0.1422, 0.25, 0.1388], ["Ag", "4c", 0.142, 0.25, 0.4336], ["Ge", "4c", 0.0335, 0.25, 0.6573], ["Ge", "4c", 0.1822, 0.25, 0.855]], "relaxed_in": "r²SCAN", "before_relaxation": {"source": "a calculated one from the Alexandria database", "space_group": "Pnma", "cell": {"a": 7.244, "b": 4.519, "c": 11.531}, "sites": [["Sr", "4c", 0.1451, 0.25, 0.1405], ["Ag", "4c", 0.1435, 0.25, 0.4359], ["Ge", "4c", 0.0313, 0.25, 0.6583], ["Ge", "4c", 0.179, 0.25, 0.8573]]}}, "notes_on_the_results": {"notes": ["The relaxed crystal is itself among the listed phases, one from Alexandria.", "No moments survive from a start with parallel spins."]}, "run_times": {"relaxation_and_ground_state": ["The learned potential PET-MAD, first guess at the structure, which DFT may not use (16 atoms): 17 s on 4 vCPUs (AMD EPYC).", "r²SCAN single point, 4 runs (16 atoms): from 12 s (108 k-points, light settings) to 28 s (240 k-points) on 4 vCPUs, summing to 91 s.", "r²SCAN relaxation (16 atoms, 96 k-points, 4 steps): 10 s on 16 vCPUs (AMD EPYC).", "r²SCAN single point with band energies (16 atoms, 126 k-points, bands at 130 k-points): 15 s on 16 vCPUs (AMD EPYC).", "Together these used 14 vCPU-minutes."]}}